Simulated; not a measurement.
{"formula": "Ta3W", "space_group": "P4/mmm", "property": "surface energy and work function", "of": {"face": "(0 0 1)", "terminations": ["TaW, with 2 Ta at 1.63 Å beneath it as cut", "2 Ta, with TaW at 1.63 Å beneath it as cut"]}, "method": {"name": "r²SCAN on a slab", "program": "dft", "known_error": "In our r²SCAN tests, work functions were 0.2 eV too low on average and up to 0.7 (37 faces of 16 crystals), and five elements' mean surface energies within 21% of measurement; compounds' are untested."}, "notes": ["The surface stress is rough: in our test on one face of a metal, it went from 0.8 to 1.9 N/m with the mesh and the thickness.", "The cut breaks 32.9 Ta–Ta (2.83 to 3.27 Å), 18.8 Ta–W (2.83 Å) and 4.7 W–W (3.27 Å) bonds per nm², for the two new faces together.", "The slab's two sides differ, so its energy and stress are their means, and any pair of numbers is in the order of the terminations.", "The slab is bare and stoichiometric. A learned potential (PET-OMat) chose its cut and starting positions, from which r²SCAN relaxed it, with its middle held. A reconstruction may have been missed, and no other thickness was tried.", "The values leave out spin–orbit coupling."], "caution": "The crystal's structure or ground state is in some doubt; see the notes after the results.", "values": {"mean_surface_energy_J_per_m2": 3.18, "work_function_eV": [3.87, 3.81], "mean_tensile_surface_stress_averaged_over_directions_N_per_m": 0.8, "outer_atoms_move_out_from_slab_middle_A": [{"Ta": -0.13, "W": -0.26}, {"Ta": -0.19}]}, "structure": {"cell": {"a": 4.615, "c": 3.265}, "sites": [["Ta", "1a", 0, 0, 0], ["Ta", "2e", 0, 0.5, 0.5], ["W", "1c", 0.5, 0.5, 0]], "relaxed_in": "r²SCAN", "starting_structure": "a calculated one from the Alexandria database", "slab": {"atoms": 20, "thickness_A": 16.3, "surface_cell": {"a": 4.62, "b": 4.62, "gamma": 90.0}}}, "ground_state": {"method": "r²SCAN", "program": "dft", "energy_above_hull_meV_per_atom": 28, "magnetic_order": "none"}, "notes_on_the_results": {"notes": ["The remaining notes are on the crystal's structure and ground state.", "The crystal lies 28 meV per atom above another structure of this formula, one from Alexandria in space group Immm."]}, "run_times": {"this_property": ["The learned potential PET-OMat, first guess at the structure, which DFT may not use (4 atoms): 9 s on 4 vCPUs (AMD EPYC).", "The learned potential PET-OMat, screening and relaxations of candidate slabs, 4 runs (at most 112 atoms): from 22 s (1 face) to 1.9 min (13 faces) on 16 vCPUs, summing to 3.4 min.", "r²SCAN relaxation in a fixed cell, 4 runs (cell with vacuum): from 17 s (12 atoms, 96 k-points, 4 steps) to 1.7 min (40 atoms, 36 k-points, 6 steps) on 16 vCPUs (AMD EPYC), summing to 3.0 min.", "r²SCAN single point, 4 runs: from 11 s (4 atoms, 2,880 k-points) to 62 s (12 atoms, 204 k-points, cell with vacuum) on 4 vCPUs (AMD EPYC), summing to 2.2 min.", "r²SCAN single point, 4 runs: from 11 s (8 atoms, 1,700 k-points) to 85 s (40 atoms, 85 k-points, cell with vacuum) on 16 vCPUs (AMD EPYC), summing to 2.6 min.", "Together these used 2.6 vCPU-hours.", "These runs were for 4 cuts of its faces together."]}}